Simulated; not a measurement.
{"formula": "Sm9Ga4", "space_group": "I4/m", "property": "surface energy and work function", "of": {"face": "(1 1 0)", "terminations": ["half a plane of Ga, with Sm at 0.39 Å and Sm at 0.99 Å beneath it as cut", "half a plane of Ga, with Sm at 1.37 Å beneath it as cut"]}, "method": {"name": "r²SCAN on a slab", "program": "our DFT code", "known_error": "In our r²SCAN tests, work functions were 0.2 eV too low on average and up to 0.7 (37 faces of 16 crystals), and five elements' mean surface energies within 21% of measurement; compounds' are untested."}, "notes": ["The surface stress is rough: in our test on one face of a metal, it went from 0.8 to 1.9 N/m with the mesh and the thickness.", "The cut leaves half of one plane on each side, and a face that ends in a whole plane can have very different values.", "The cut breaks 21.0 Sm–Ga (2.98 to 3.75 Å) and 18.6 Sm–Sm (3.41 to 3.90 Å) bonds per nm², for the two new faces together.", "The slab's two sides differ, so its energy and stress are their means, and any pair of numbers is in the order of the terminations.", "The slab is bare and stoichiometric. A learned potential (PET-OMat) chose its cut and starting positions, from which r²SCAN relaxed it, with its middle held. A reconstruction may have been missed, and no other thickness was tried.", "The remaining notes are on the crystal's structure and ground state.", "Sm is calculated as trivalent, with its 4f electrons held in the core, so their moment and levels are left out. Its PAW file is pslibrary's, regenerated with an added f projector that was set by agreement with VASP."], "structure": {"cell": {"a": 11.911, "c": 5.097}, "sites": [["Sm", "2a", 0, 0, 0], ["Sm", "8h", 0.093, 0.373, 0], ["Sm", "8h", 0.3158, 0.6127, 0], ["Ga", "8h", 0.1134, 0.7689, 0]], "relaxed_in": "r²SCAN", "starting_structure": "a measured one from the Crystallography Open Database", "slab": {"atoms": 52, "thickness_A": 16.8, "surface_cell": {"a": 8.8, "b": 10.19, "gamma": 106.8}}}, "values": {"mean_surface_energy_J_per_m2": 1.14, "work_function_eV": [3.06, 3.22], "mean_tensile_surface_stress_averaged_over_directions_N_per_m": 0.9, "outer_atoms_move_out_from_slab_middle_A": [{"Ga": -0.39}, {"Ga": -0.39}]}, "ground_state": {"method": "r²SCAN", "program": "our DFT code", "energy_above_hull_meV_per_atom": 2, "magnetic_order_without_4f_moments": "none"}, "notes_on_the_results": {"notes": ["Another cut of this face gives 1.13 J/m², as the mean of its two sides."]}, "run_times": {"this_property": ["The learned potential PET-OMat, first guess at the structure, which DFT may not use (13 atoms): 9 s on 4 vCPUs (AMD EPYC).", "The learned potential PET-OMat, screening and relaxations of candidate slabs, 3 runs (at most 112 atoms): from 54 s (1 face) to 6.2 min (13 faces) on 16 vCPUs (AMD EPYC), summing to 8.3 min.", "Our DFT code, r²SCAN relaxation in a fixed cell, 5 runs (cell with vacuum): from 69 s (65 atoms, 16 k-points, 6 steps) to 4.7 min (52 atoms, 20 k-points, 7 steps) on 16 vCPUs (AMD EPYC), summing to 11 min.", "Our DFT code, r²SCAN single point, 10 runs: from 30 s (13 atoms, 605 k-points) to 5.0 min (52 atoms, 42 k-points, cell with vacuum) on 16 vCPUs (AMD EPYC), summing to 18 min.", "Together these used 10 vCPU-hours.", "These runs were for 5 cuts of its faces together."]}}